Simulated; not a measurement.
{"formula": "Ba3Sr3NbO8", "space_group": "R-3m", "property": "plasma frequency and Fermi velocity", "method": {"name": "r²SCAN", "program": "The DFT code and BoltzTraP2 26.3.1", "known_error": "In our tests on 28 metals, its plasma frequencies missed the measured ones by 13% in the median and were mostly too high, most of all in the magnets Fe and FeSn, at 1.7 and 2.6 times the measured."}, "notes": ["BoltzTraP2 interpolated the bands from 231 irreducible k-points. The sums over the Fermi surface are at 300 K, without spin–orbit coupling. The plasma frequency is Drude's, unscreened. All electrons are taken to have one mean free path λ, which isn't calculated. Correlations that make electrons heavier are left out.", "These are the figures of the magnetic order that is given, and can change much with that order.", "The remaining notes are on the crystal's structure and ground state.", "Without a U, r²SCAN can turn an insulating oxide or halide with moments into a metal.", "r²SCAN can give a metal moments that are too large, or that the real one lacks, and can choose the wrong order."], "caution": "The crystal's structure or ground state is in some doubt; see the notes after the results.", "values": {"plasma_frequency_eV": 1.23, "rms_fermi_velocity_1e5_m_per_s": 2.24, "resistivity_times_mean_free_path_1e-16_ohm_m2": 76.6, "lowest_plasma_frequency_eV": 0.86, "highest_plasma_frequency_eV": 1.38, "resistivity_times_mean_free_path_along_best_axis_1e-16_ohm_m2": 62.8, "resistivity_times_mean_free_path_along_worst_axis_1e-16_ohm_m2": 136, "spin_polarisation_of_current_percent": 42}, "structure": {"cell": {"a": 7.274, "c": 18.722}, "sites": [["Ba", "9d", 0.5, 0, 0.5], ["Sr", "9e", 0.5, 0, 0], ["Nb", "3a", 0, 0, 0], ["O", "6c", 0, 0, 0.2573], ["O", "18h", 0.1322, 0.8678, 0.0612]], "relaxed_in": "r²SCAN", "starting_structure": "a calculated one from the Alexandria database"}, "ground_state": {"method": "r²SCAN", "program": "dft", "energy_above_hull_meV_per_atom": 90, "magnetic_order": "ferromagnetic", "kind_of_order_is_decided_in_this_method": false}, "notes_on_the_results": {"notes": ["The plasma frequency is 1.38 eV in the ab plane and 0.86 along c, with a root mean square of 1.23.", "The resistivity times λ is 62.8 × 10⁻¹⁶ Ω m² in the ab plane and 136 along c, with a harmonic mean of 76.6.", "The mean plasma frequency is 1.04 eV for the majority spin and 0.66 eV for the minority spin, which add in squares. In these sums the two spins have 0.16 and 0.06 states per eV and atom, with root-mean-square velocities of 2.23 and 2.28 × 10⁵ m/s. With one relaxation time, the current's spin polarisation is 42%, in favour of the majority spin.", "The remaining notes are on the crystal's structure and ground state.", "The magnetic order is undecided, since no order with opposed spins was tried.", "The ground state's Fermi level lies about 1.0 eV above a gap of about 2.8 eV, with 1 electron between them for every 15 atoms."]}, "run_times": {"this_property": ["r²SCAN single point with band energies, 5 runs (15 atoms, 7×7×7 k-mesh, spin-polarised): from 21 s (bands at 40 k-points) to 52 s (bands at 320 k-points) on 16 vCPUs (AMD EPYC), summing to 2.8 min.", "BoltzTraP2, band interpolation and Boltzmann transport, 3 runs (15 atoms, 8 bands): from 2 s (40 irreducible k-points) to 3 s (231 irreducible k-points) on 4 vCPUs (AMD EPYC), summing to 8 s.", "Together these used 45 vCPU-minutes."]}}